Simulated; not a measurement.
{"material": "amorphous Sn₅₇Zn₂₇Mg₁₆ oxide", "nominal_atomic_percent": {"Mg": 6.23, "O": 61.09, "Sn": 22.18, "Zn": 10.51}, "how_its_cells_were_made": "The learned potential PET-MAD-S 1.6 cooled 6 melts of about 99 atoms (starting temperature 3300 to 3500 K) at 72 to 230 K/ps, with its pressure corrected to DFT's, to 45% of their starting temperature, and then to 300 K in a few ps. VASP, in r²SCAN+rVV10 without spin, then relaxed each glass's atoms and volume at 0 K. Springs kept the hot anions from pairing. So fast a quench leaves more disorder than a real glass has, and the composition may really crystallise or unmix.", "cell": "Number 2 of 6. One cell's values scatter about the glass's.", "atoms_in_the_cell": {"Mg": 6, "O": 61, "Sn": 22, "Zn": 11}, "structure": {"method": "A learned potential's quench, last relaxed in r²SCAN+rVV10 by our DFT code.", "cubic_cell_side_angstrom": 10.704, "positions_angstrom": {"Mg": [[7.92, 3.93, 9.85], [6.84, 7.76, 7.8], [9.66, 6.22, 8.43], [0.84, 0.88, 2.9], [1.57, 10.02, 8.53], [6.77, 2.08, 3.58]], "O": [[9.98, 7.49, 1.23], [4.3, 5.02, 3.68], [7.84, 9.22, 6.93], [1.67, 4.72, 4.38], [6.79, 7.47, 9.71], [1.04, 7.75, 3.98], [4.77, 10.65, 10.63], [7.44, 8.93, 1.5], [0.42, 5.94, 7.19], [5.9, 1.32, 7.21], [7.03, 3.69, 2.42], [0.25, 9.29, 7.16], [10.11, 2.28, 3.23], [8.14, 10.04, 9.85], [10.14, 10.17, 2.09], [0.23, 0.4, 4.75], [5.48, 7.32, 6.52], [4.01, 2.83, 9.42], [5.05, 10.08, 5.51], [2.93, 0.74, 8.28], [1.92, 8.95, 0.25], [9.48, 8.77, 4.49], [2.88, 6.91, 5.96], [4.1, 6.77, 9.2], [2.57, 9.77, 5.54], [9.62, 8.12, 9.09], [10.68, 0.43, 9.08], [1.29, 6.3, 9.9], [7.38, 5.94, 4.77], [2.62, 8.45, 8.09], [1.28, 2.99, 9.62], [9.11, 5.58, 10.26], [4.7, 10.26, 2.63], [5.88, 4.44, 7.42], [4.26, 7.66, 3.83], [9.57, 3.86, 5.33], [3.39, 2.88, 6.2], [6.52, 1.88, 9.69], [5.18, 9.54, 8.21], [4.36, 8.22, 0.93], [6.94, 8.8, 4.01], [1.09, 4.0, 1.37], [3.66, 5.09, 0.42], [5.02, 1.93, 4.37], [8.79, 3.96, 8.1], [7.56, 0.88, 2.14], [6.18, 4.59, 10.48], [9.58, 4.97, 2.32], [4.17, 2.96, 1.78], [7.99, 0.73, 4.58], [1.96, 1.22, 0.89], [0.68, 2.66, 6.85], [7.08, 3.2, 5.33], [2.06, 9.92, 2.75], [8.24, 6.5, 7.11], [9.0, 1.07, 7.07], [9.07, 2.34, 0.12], [2.45, 1.65, 3.7], [2.97, 4.72, 8.08], [1.84, 6.7, 1.9], [6.29, 6.39, 2.11]], "Sn": [[0.02, 5.6, 0.73], [2.16, 6.53, 7.85], [2.38, 2.68, 7.92], [3.27, 10.28, 1.15], [5.35, 4.62, 1.69], [7.59, 0.87, 0.21], [8.41, 8.02, 10.66], [9.3, 9.95, 8.1], [3.74, 0.28, 4.31], [2.91, 7.01, 0.18], [5.34, 2.87, 6.18], [5.67, 8.33, 2.54], [4.04, 8.71, 6.59], [8.41, 9.93, 3.17], [2.64, 6.45, 3.98], [2.69, 3.14, 0.44], [7.95, 4.68, 6.37], [0.61, 9.25, 5.27], [4.91, 0.83, 8.86], [4.76, 4.82, 9.11], [0.74, 8.57, 2.06], [9.63, 1.79, 5.27]], "Zn": [[0.33, 3.99, 3.28], [8.11, 7.75, 5.42], [0.24, 1.54, 10.58], [5.23, 8.57, 9.87], [9.94, 2.4, 8.17], [5.44, 6.32, 4.88], [8.86, 3.06, 1.95], [7.87, 5.53, 2.98], [6.83, 10.64, 6.09], [3.37, 3.28, 3.88], [0.61, 4.46, 6.04]]}}, "density": {"method": "The volume that VASP's r²SCAN+rVV10 gave after the learned potential's quench.", "known_error": "It was 4% from the measured density (root mean square) in 45 oxide glasses and dense films.", "g_per_cm3": 6.03}, "thermal_conductivity": {"method": "Calculated by the harmonic theory of Allen and Feldman, in r²SCAN+rVV10 without spin, by our plane-wave PAW DFT code. That relaxed the cell's atoms again at its volume, to 0.003 eV/Å, and found its force constants by perturbation theory, at 500 eV and Γ. They were interpolated to 4×4×4 wavevectors, with the long-ranged forces of the Born charges. A mode's diffusivity sums its couplings to the others by the heat flux, and we gave that sum's delta function a Gaussian's standard deviation of 1.1 meV, which is four spacings of the lower half of the modes. The modes have Bose–Einstein statistics, and the structure is frozen at every temperature. Anharmonicity, the long free paths of sound waves, any electrons' heat and a film's interfaces are left out.", "known_error": "It usually reads low, and it failed its check on films. For about 55 bulk oxide glasses at room temperature, it gave a median 0.8 of the measured value, and 0.65 to 1.1 for eight in ten. About a quarter of those were measured as diffusivities, which we multiplied by our own heat capacities. For 19 oxide and nitride films the median was 0.8 too, but that range was 0.5 to 1.6, and it predicted the changes between one laboratory's films no better than assuming none. In–Zn and In–Ga–Zn oxides read 0.45 to 0.75, and no oxide of Hf or Zr could be checked. Other temperatures are nearly unchecked, and the cold values can be much lower still, as Si₃N₄'s was at 100 K.", "at_300_k_w_per_m_k": 0.828, "along_x_y_and_z_at_300_k_w_per_m_k": [0.856, 0.821, 0.808], "by_temperature_w_per_m_k": {"100 K": 0.448, "150 K": 0.599, "200 K": 0.704, "250 K": 0.777, "300 K": 0.828, "400 K": 0.891, "500 K": 0.925, "600 K": 0.945}}, "dielectric_response": {"method": "Perturbation theory in r²SCAN+rVV10 by our DFT code, on a shifted 2×2×2 mesh, with the ions' part from the harmonic modes at Γ. One soft mode can dominate that part in a cell.", "known_error": "These weren't themselves checked against measurements. In 356 oxide cells both constants were a median 2% above those of a method in VASP, whose static constant erred by about 25% against measured oxides. That one was 1.6 to 1.8 times too high for five of nine films with much La or Zr, and only 0.4 to 0.6 of the four highest measured constants, those of Nb₂O₅, SrTa₂O₆, LaLuO₃ and a bismuth borate.", "electronic_dielectric_constant": 4.11, "static_dielectric_constant": 15.6, "mean_born_charges_e": {"Mg": 2.15, "O": -2.04, "Sn": 3.99, "Zn": 2.18}}, "notes_on_the_results": {"remarks": ["1 of the 6 melts showed Bragg peaks at first, and ended amorphous only when cooled again, faster."]}, "run_times": ["r²SCAN+rVV10 relaxation, perturbation theory with a field and Allen–Feldman sums in our DFT code (100 atoms): 704 s on 16 vCPUs (AMD EPYC)."]}